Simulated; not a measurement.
{"formula": "CaCoTeO5", "space_group": "C2/c", "property": "electronic permittivity and Born charges", "method": {"name": "HSE06 perturbation theory, with the ions held, on the structure from r²SCAN+U (U = 2.3 eV on Co), in its magnetic order", "program": "dft", "known_error": "In our tests of HSE06 on 15 magnetic insulators, beside four in which it gave no value or didn't finish, the electronic permittivity was typically 6% from the measured one, and no crystal's mean error was much over 10%, except in two compounds of Eu, whose values were 20 and 51% too high."}, "notes": ["The indices and the reflectance, at normal incidence, hold well below the gap and above the vibrations, and the polarisability is by Clausius and Mossotti's relation. A single permittivity is a mean over directions, and the single index and the reflectance follow from the mean electronic permittivity. The principal indices are listed lowest first, and the birefringence is their spread.", "Tensors have x along a and y in the plane of a and b, and a Born tensor is that of the atom at its site's listed position, with a row for each direction of the field. An element's sites are numbered in the structure's order.", "The structure's stability wasn't tested in HSE06.", "The values leave out spin–orbit coupling.", "The remaining notes are on the crystal's structure and ground state.", "In our tests on oxides, the gap in r²SCAN with a U missed measured ones by 0.5 eV on average, and was about as often too wide as too narrow.", "r²SCAN+U can choose the wrong magnetic order, or give one to a crystal that really has none."], "values": {"electronic_permittivity": 3.58, "refractive_index": 1.89, "principal_refractive_indices": [1.861, 1.901, 1.916], "birefringence": 0.055, "reflectance_below_the_gap": 0.095, "electronic_polarisability_Å3_per_formula_unit": 11.5, "electronic_permittivity_tensor": [[3.51, 0, 0.07], [0, 3.67, 0], [0.07, 0, 3.57]], "born_charges_e": [{"site": "Ca", "mean": 2.52, "tensor": [[2.54, 0, 0.29], [0, 2.71, 0], [0.28, 0, 2.3]]}, {"site": "Co", "mean": 2.13, "tensor": [[1.83, 0, 0.24], [0, 2.48, 0], [-0.15, 0, 2.08]]}, {"site": "Te", "mean": 5.3, "tensor": [[5.05, -0.09, -0.65], [0.29, 4.84, -0.04], [-0.08, 0.4, 6.01]]}, {"site": "O1", "mean": -2.21, "tensor": [[-1.67, 0, 0.94], [0, -1.69, 0], [0.94, 0, -3.27]]}, {"site": "O2", "mean": -1.94, "tensor": [[-1.7, 0.15, 0.1], [0.07, -2.27, -0.39], [0.03, -0.42, -1.85]]}, {"site": "O3", "mean": -1.93, "tensor": [[-2.17, -0.32, -0.52], [-0.43, -1.9, -0.19], [-0.52, -0.2, -1.71]]}]}, "structure": {"cell": {"a": 6.667, "b": 9.292, "c": 7.41, "beta": 114.43}, "sites": [["Ca", "4e", 0, 0.33, 0.25], ["Co", "4e", 0, 0.6884, 0.25], ["Te", "4a", 0, 0, 0], ["O", "4e", 0, 0.0708, 0.25], ["O", "8f", 0.097, 0.193, 0.5868], ["O", "8f", 0.198, 0.4559, 0.9195]], "relaxed_in": "r²SCAN+U (U = 2.3 eV on Co)", "starting_structure": "a calculated one from the Alexandria database"}, "ground_state": {"method": "r²SCAN+U", "program": "dft", "energy_above_hull_meV_per_atom": 16, "magnetic_order": "antiferromagnetic"}, "run_times": {"this_property": ["HSE06 single point (32 atoms, 12 k-points, spin-polarised): 6.3 min on 16 vCPUs (Intel Xeon).", "HSE06 DFPT permittivity and Born charges with their ground state (32 atoms, 12 k-points, further k-points of its own for the field's response, spin-polarised): 4.9 min on 32 vCPUs (AMD EPYC).", "Together these used 4.3 vCPU-hours."]}}